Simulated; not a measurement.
{"formula": "HfTaCo", "space_group": "Fmmm", "property": "Bader charges", "method": {"name": "r²SCAN, with Bader's analysis of the density", "program": "our DFT code", "known_error": "In our tests on over 100 crystals, our DFT code's and VASP's mean charges of an element differed by 0.01 e in the median, and by about 0.3 e at most, in perchlorates, where our DFT code's match a calculation with all the electrons."}, "notes": ["A Bader charge is not an oxidation state: in a salt it's usually smaller, and in an alloy it also counts how the atoms share the space.", "Our own script averages the atoms' charges, and gives any maximum of the density on a bond between two like atoms of a non-metal or metalloid to those atoms.", "Electrons between the atoms, as in an electride, count as an atom's unless the density has a maximum there.", "The values leave out spin–orbit coupling.", "The remaining notes are on the crystal's structure and ground state.", "r²SCAN puts the magnetic metals Cr, Fe and Co too low in energy beside many of their compounds, so one that has been made can seem unstable, most of all where that element is among its competing phases."], "values": {"mean_charges_e": {"Hf": 1.09, "Ta": 0.4, "Co": -1.48}, "mean_basin_volumes_Å3": {"Hf": 15.1, "Ta": 18.0, "Co": 15.8}}, "structure": {"cell": {"a": 5.179, "b": 8.517, "c": 8.875}, "sites": [["Hf", "8h", 0, 0.1696, 0], ["Ta", "8i", 0, 0, 0.3379], ["Co", "8f", 0.25, 0.25, 0.25]], "relaxed_in": "r²SCAN", "starting_structure": "a calculated one from the Open Quantum Materials Database"}, "ground_state": {"method": "r²SCAN", "program": "our DFT code", "energy_above_hull_meV_per_atom": 104, "magnetic_order": "none"}, "run_times": {"this_property": ["Our DFT code, r²SCAN single point with Bader charges (6 atoms, 864 k-points): 33 s on 4 vCPUs (AMD EPYC)."]}}